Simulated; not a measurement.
{"material": "amorphous SiO₂/largely crystalline HfO₂ with an oxide layer of 50% Rb and 50% Ta", "family": "dipole layers between amorphous silica and largely crystalline hafnia", "design": {"dopant": "Rb", "codopant": "Ta", "share": 50}, "added_cations_1e14_per_cm2": {"Rb": 3.63, "Ta": 3.63}, "method": "Learned potentials made this structure. NEP89 quenched the two films, and PET-MAD relaxed them, and then, with every mass set to 25 u, melted the middle of the stack at 5000 K, held it at 3200 K for 4.5 ps, cooled it to 1400 K in 9 ps and then to 100 K, and relaxed it. r²SCAN at 500 eV (PAW, Γ point, dipole correction) then relaxed it for up to 12 steps, towards 0.12 eV/Å. Atoms tagged 0 stayed where the potentials put them, and those tagged 2 moved as one body. The undoped stacks' and crystalline oxides' values were calculated beforehand in the DFT code, with the same PAW files. A threshold shift is the vacuum step of a blank, which is the same stack with a layer of HfO₂, less this stack's.", "check_against_measurements": "This method missed its check: for six elements, differences between mean shifts were 0.32 V off, where 0.25 was allowed and predicting no change gives 0.44. That supports a large change's direction, and not its size. The other quantities are unchecked. No measured shift was compared for Rb.", "limits": "There is no silicon channel, gate metal or fixed charge, and the layer was put at the interface by hand. The potentials have no explicit long-range electrostatics. PET-MAD's energies favour large dipoles more than r²SCAN's do, so it probably exaggerates differences between layers. The slab's free faces can set its gap. The melt's height is fixed by an assumed volume for each oxide, which the added thickness mostly repeats.", "note": "This is one small glass. Its step scatters from glass to glass by 0.6 to 1.2 V, depending on the layer, so only the mean of many is a prediction. A state's shares are as the DFT code divides it among the atoms, and another division would give other shares.", "zero_of_the_shifts": "The blank only adds HfO₂ to HfO₂, which should shift nothing, yet its vacuum step lies 0.26 ± 0.05 V from that of the stack with no layer, for an unknown cause. So the zero of these shifts is unsure by about that much, and those from the blank were mostly more negative than the measured ones.", "threshold_shift_of_all_cells_V": {"mean": -1.18, "standard_error": 0.084, "cells": 128, "mean_from_the_stack_with_no_layer": -0.916}, "r2SCAN": {"vacuum_step_hafnia_less_silica_eV": -1.385, "slab_gap_eV": 3.562, "highest_filled_state_shares": {"O": 0.93, "Si": 0.04, "Hf": 0.0, "Rb": 0.02, "Ta": 0.0}, "lowest_empty_state_shares": {"O": 0.33, "Si": 0.0, "Hf": 0.08, "Rb": 0.0, "Ta": 0.59}, "threshold_shift_V": 0.369, "largest_force_left_eV_per_angstrom": 0.073, "dopants": {"Rb": {"effective_coordination_number": 7.81, "oxygen_bond_angstrom": 3.077, "share_of_its_oxygens_on_Si": 0.63, "share_of_its_oxygens_on_Hf": 0.33}, "Ta": {"effective_coordination_number": 4.84, "oxygen_bond_angstrom": 1.945, "share_of_its_oxygens_on_Si": 0.0, "share_of_its_oxygens_on_Hf": 0.76}}, "Si_O_Si_bridges": 47, "oxygens_on_one_Si": 3, "O_O_bonds": 0}, "structure_from_the_learned_potentials": {"cell_angstrom": [10.5, 10.5, 30.0], "elements": "O Si O O O Si Si Si Si O O Si O O O O Si O O O O O O Si O Si O O O O O Si O O O O Si O O Si O O Si O Si Si O O O Si Si Si Si O Si Si O Si O O O Si Si O O O O O O O O O O Hf O O O Hf Hf Hf O O O Hf O O O O Hf Hf Hf Hf O Hf Hf O O O O O Hf Hf O O O Hf Hf Hf O O O O O O O Hf O O O O O O O Hf O O Hf Hf Hf O O Hf O O O O Hf O O O O O O Hf Rb Rb Ta O O Ta O O O O O O Ta Ta O O O O Rb Rb", "tags": "10011101111111000001100011010111011110101011100001010001110100000111000122221112212121111111212211222121222122221112111221121212211122112211221211111111111111111111", "positions_angstrom": [[3.905, 8.995, 11.855], [4.524, 10.298, 6.052], [1.972, 4.996, 6.598], [3.24, 10.445, 9.996], [2.185, 4.836, 11.023], [3.407, 1.881, 11.769], [3.104, 3.962, 7.168], [10.206, 4.407, 14.229], [5.322, 8.552, 11.205], [1.315, 8.998, 10.04], [8.895, 4.991, 13.336], [10.453, 8.252, 12.463], [2.357, 0.679, 12.073], [7.129, 2.591, 10.317], [4.598, 0.019, 7.69], [3.506, 0.895, 5.388], [0.924, 6.164, 7.063], [7.426, 4.479, 6.445], [9.435, 8.549, 8.762], [1.043, 4.929, 13.378], [10.199, 7.61, 13.912], [1.912, 10.171, 6.993], [0.801, 6.593, 8.632], [9.848, 1.529, 6.396], [6.799, 8.969, 11.771], [7.501, 4.75, 12.628], [3.828, 8.836, 5.827], [7.538, 0.866, 12.239], [4.62, 3.964, 6.501], [2.935, 3.066, 12.834], [4.744, 4.496, 11.03], [0.237, 7.852, 9.606], [3.237, 8.404, 8.346], [5.024, 1.615, 11.906], [6.209, 5.597, 13.147], [3.598, 5.641, 13.082], [2.419, 9.634, 11.284], [7.57, 10.186, 7.645], [6.972, 3.217, 12.848], [2.565, 8.672, 6.872], [9.364, 9.502, 12.308], [9.697, 3.078, 6.802], [6.575, 2.076, 11.773], [5.21, 6.954, 11.21], [4.939, 5.699, 12.14], [2.15, 1.126, 6.271], [9.974, 0.565, 7.709], [9.91, 5.659, 6.679], [6.497, 2.114, 7.032], [3.388, 4.144, 10.162], [7.138, 0.727, 6.461], [8.041, 9.99, 11.54], [8.919, 4.444, 7.15], [8.658, 4.427, 8.769], [4.135, 9.626, 8.974], [7.337, 4.102, 9.695], [5.457, 9.045, 9.67], [2.389, 4.606, 12.637], [6.092, 4.233, 8.647], [1.437, 8.917, 12.478], [2.488, 2.455, 7.167], [8.942, 10.105, 8.527], [6.124, 3.7, 7.104], [1.508, 7.546, 6.389], [8.492, 1.073, 5.616], [7.566, 5.025, 11.006], [8.529, 0.031, 10.057], [10.221, 7.328, 11.094], [3.309, 4.565, 8.633], [6.03, 0.002, 5.516], [0.724, 1.404, 5.539], [3.178, 2.548, 10.293], [3.563, 2.74, 22.794], [5.313, 3.857, 23.075], [0.066, 5.267, 22.593], [5.306, 5.228, 24.544], [1.837, 4.38, 20.93], [7.129, 0.094, 20.298], [7.024, 5.202, 20.431], [7.066, 1.274, 24.184], [7.064, 0.017, 22.603], [0.239, 1.668, 18.86], [1.812, 10.478, 24.556], [3.534, 0.218, 20.428], [7.06, 7.991, 22.786], [5.251, 4.038, 20.947], [8.645, 6.569, 20.897], [0.07, 9.439, 18.976], [9.125, 8.001, 19.594], [1.735, 8.253, 18.696], [10.311, 5.302, 20.497], [1.824, 2.846, 19.455], [3.551, 5.268, 22.593], [9.016, 2.946, 18.928], [8.817, 3.856, 23.078], [8.81, 5.23, 24.545], [1.803, 1.488, 20.929], [3.646, 9.46, 18.654], [8.818, 10.478, 24.555], [5.314, 10.478, 24.558], [5.311, 9.108, 23.085], [3.755, 5.344, 20.523], [3.56, 0.016, 22.601], [3.274, 9.88, 15.765], [0.066, 2.741, 22.796], [3.557, 6.519, 24.179], [1.814, 3.858, 23.082], [0.072, 0.329, 20.445], [0.065, 0.018, 22.597], [0.059, 7.992, 22.788], [5.317, 2.421, 24.604], [1.806, 7.671, 24.608], [0.277, 4.098, 18.949], [5.368, 6.575, 20.915], [3.296, 6.916, 19.253], [3.565, 1.271, 24.184], [0.499, 6.995, 19.708], [8.569, 5.162, 18.852], [5.497, 1.251, 19.928], [1.816, 2.42, 24.612], [5.311, 7.668, 24.606], [1.019, 7.713, 16.938], [8.817, 3.93, 20.961], [7.058, 6.521, 24.174], [3.305, 1.603, 18.888], [7.056, 5.267, 22.589], [5.201, 7.884, 19.374], [8.811, 9.109, 23.081], [0.065, 1.269, 24.185], [8.779, 9.199, 15.725], [7.766, 6.097, 16.014], [9.804, 7.222, 15.857], [7.067, 2.742, 22.791], [8.807, 7.67, 24.605], [10.168, 2.835, 14.216], [1.933, 9.404, 20.76], [1.809, 9.109, 23.082], [3.559, 7.991, 22.794], [3.569, 4.037, 18.901], [5.566, 8.381, 17.384], [1.81, 5.229, 24.555], [8.815, 2.421, 24.611], [8.706, 1.361, 20.33], [0.059, 6.522, 24.178], [3.848, 6.234, 15.941], [10.364, 2.239, 11.355], [7.3, 4.918, 17.326], [10.307, 5.311, 15.568], [5.166, 9.383, 20.892], [7.496, 9.208, 17.06], [7.131, 8.703, 19.399], [7.668, 0.242, 18.117], [5.054, 1.503, 17.132], [8.388, 3.337, 17.069], [8.936, 9.461, 20.997], [6.23, 6.067, 18.681], [5.077, 2.765, 18.536], [4.617, 10.137, 16.858], [6.201, 10.018, 15.793], [8.726, 7.725, 17.676], [5.588, 4.028, 17.058], [6.857, 3.363, 19.162], [0.903, 0.3, 14.708], [7.819, 1.617, 15.07]]}, "structure_after_r2SCAN": {"cell_angstrom": [10.5, 10.5, 30.0], "elements": "O Si O O O Si Si Si Si O O Si O O O O Si O O O O O O Si O Si O O O O O Si O O O O Si O O Si O O Si O Si Si O O O Si Si Si Si O Si Si O Si O O O Si Si O O O O O O O O O O Hf O O O Hf Hf Hf O O O Hf O O O O Hf Hf Hf Hf O Hf Hf O O O O O Hf Hf O O O Hf Hf Hf O O O O O O O Hf O O O O O O O Hf O O Hf Hf Hf O O Hf O O O O Hf O O O O O O Hf Rb Rb Ta O O Ta O O O O O O Ta Ta O O O O Rb Rb", "tags": "10011101111111000001100011010111011110101011100001010001110100000111000122221112212121111111212211222121222122221112111221121212211122112211221211111111111111111111", "positions_angstrom": [[3.889, 8.985, 11.851], [4.524, 10.298, 6.052], [1.972, 4.996, 6.598], [3.236, 10.438, 9.994], [2.138, 4.793, 11.014], [3.385, 1.84, 11.729], [3.104, 3.962, 7.168], [10.154, 4.351, 14.194], [5.307, 8.539, 11.207], [1.301, 8.996, 10.034], [8.886, 4.956, 13.268], [10.429, 8.222, 12.429], [2.324, 0.653, 12.052], [7.129, 2.58, 10.289], [4.598, 0.019, 7.69], [3.506, 0.895, 5.388], [0.924, 6.164, 7.063], [7.426, 4.479, 6.445], [9.435, 8.549, 8.762], [1.042, 4.861, 13.414], [10.134, 7.551, 13.855], [1.912, 10.171, 6.993], [0.801, 6.593, 8.632], [9.848, 1.529, 6.396], [6.792, 8.946, 11.759], [7.471, 4.73, 12.6], [3.828, 8.836, 5.827], [7.516, 0.85, 12.207], [4.62, 3.964, 6.501], [2.92, 3.025, 12.8], [4.715, 4.488, 11.019], [0.23, 7.848, 9.596], [3.237, 8.404, 8.346], [5.006, 1.585, 11.856], [6.189, 5.574, 13.123], [3.562, 5.606, 13.063], [2.4, 9.61, 11.28], [7.57, 10.186, 7.645], [6.933, 3.2, 12.81], [2.565, 8.672, 6.872], [9.353, 9.488, 12.287], [9.697, 3.078, 6.802], [6.553, 2.058, 11.731], [5.176, 6.943, 11.212], [4.91, 5.684, 12.135], [2.15, 1.126, 6.271], [9.974, 0.565, 7.709], [9.91, 5.659, 6.679], [6.497, 2.114, 7.032], [3.362, 4.128, 10.157], [7.138, 0.727, 6.461], [8.029, 9.973, 11.521], [8.919, 4.444, 7.15], [8.658, 4.427, 8.769], [4.135, 9.626, 8.974], [7.334, 4.096, 9.68], [5.447, 9.033, 9.672], [2.366, 4.56, 12.622], [6.092, 4.233, 8.647], [1.414, 8.876, 12.466], [2.488, 2.455, 7.167], [8.942, 10.105, 8.527], [6.124, 3.7, 7.104], [1.508, 7.546, 6.389], [8.492, 1.073, 5.616], [7.54, 5.02, 10.985], [8.525, 0.029, 10.05], [10.205, 7.304, 11.066], [3.309, 4.565, 8.633], [6.03, 0.002, 5.516], [0.724, 1.404, 5.539], [3.153, 2.531, 10.264], [3.267, 2.669, 22.592], [5.017, 3.786, 22.873], [-0.229, 5.196, 22.391], [5.011, 5.157, 24.342], [1.549, 4.295, 20.73], [6.834, 0.027, 20.111], [6.732, 5.118, 20.227], [6.77, 1.203, 23.983], [6.768, -0.054, 22.401], [-0.064, 1.593, 18.661], [1.516, 10.407, 24.355], [3.259, 0.156, 20.226], [6.765, 7.92, 22.584], [4.949, 3.954, 20.742], [8.346, 6.488, 20.673], [-0.224, 9.381, 18.802], [8.841, 7.939, 19.413], [1.468, 8.209, 18.588], [10.025, 5.227, 20.298], [1.521, 2.77, 19.252], [3.256, 5.197, 22.391], [8.715, 2.874, 18.726], [8.521, 3.785, 22.876], [8.514, 5.16, 24.343], [1.505, 1.412, 20.722], [3.372, 9.396, 18.448], [8.523, 10.407, 24.353], [5.018, 10.408, 24.356], [5.015, 9.038, 22.883], [3.462, 5.264, 20.322], [3.264, -0.055, 22.399], [3.029, 9.759, 15.531], [-0.23, 2.67, 22.594], [3.261, 6.448, 23.977], [1.518, 3.787, 22.88], [-0.242, 0.278, 20.249], [-0.231, -0.052, 22.395], [-0.236, 7.922, 22.587], [5.021, 2.35, 24.402], [1.51, 7.6, 24.406], [-0.021, 4.027, 18.754], [5.082, 6.494, 20.708], [3.011, 6.847, 19.078], [3.269, 1.2, 23.983], [0.211, 6.935, 19.56], [8.265, 5.062, 18.646], [5.201, 1.169, 19.735], [1.52, 2.35, 24.41], [5.016, 7.598, 24.405], [0.75, 7.663, 16.837], [8.525, 3.864, 20.762], [6.763, 6.45, 23.972], [3.012, 1.536, 18.697], [6.76, 5.196, 22.387], [4.93, 7.801, 19.177], [8.516, 9.038, 22.879], [-0.23, 1.199, 23.983], [8.525, 9.106, 15.556], [7.58, 5.973, 15.811], [9.574, 7.141, 15.742], [6.772, 2.671, 22.589], [8.511, 7.6, 24.404], [10.104, 2.781, 14.168], [1.659, 9.322, 20.561], [1.514, 9.038, 22.88], [3.263, 7.921, 22.592], [3.276, 3.974, 18.684], [5.304, 8.292, 17.182], [1.514, 5.158, 24.353], [8.519, 2.35, 24.41], [8.403, 1.297, 20.145], [-0.236, 6.452, 23.976], [3.06, 5.952, 15.95], [10.365, 2.295, 11.277], [7.008, 4.838, 17.115], [10.209, 5.252, 15.539], [4.874, 9.304, 20.701], [7.226, 9.144, 16.875], [6.842, 8.652, 19.196], [7.409, 0.187, 17.916], [4.761, 1.392, 16.956], [8.103, 3.256, 16.867], [8.634, 9.394, 20.805], [5.943, 5.99, 18.48], [4.779, 2.685, 18.326], [4.352, 10.024, 16.637], [5.953, 9.946, 15.591], [8.432, 7.639, 17.507], [5.294, 3.933, 16.853], [6.556, 3.275, 18.963], [0.689, 0.251, 14.64], [7.723, 1.49, 14.946]]}, "run_times": ["melt and quench of 2 cells with the learned potential PET-MAD, 64 runs (164 atoms): 2,657 to 6,683 s each on 4 vCPUs (AMD EPYC, Intel Xeon).", "r²SCAN relaxation, 128 runs (164 atoms): 102 to 1,099 s each on 16 vCPUs (AMD EPYC, Intel Xeon).", "HSE06 single point, 4 runs (164 atoms): 450 to 1,037 s each on 16 vCPUs (AMD EPYC, Intel Xeon)."]}